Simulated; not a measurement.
{"formula": "La2GeBi", "space_group": "Cmcm", "property": "electric field gradients and quadrupole couplings", "method": {"name": "r²SCAN+rVV10", "program": "dft", "known_error": "In our tests on 74 crystals, 83 quadrupole couplings of various elements lay typically 10% from the measured ones, and within 25% four times in five, though small ones can be far off."}, "notes": ["The gradients are for atoms at rest. Vzz is the tensor's principal value of largest size. A coupling is the size of eQVzz/h, for the isotope's tabulated quadrupole moment Q (Stone, IAEA, INDC(NDS)-0833, 2021, and for Bi arXiv:2503.19488). A site's number counts its element's sites in the structure's order. The gradients are calculated with harder PAW data than usual, which can change the gradients at elements other than Bi by about a tenth.", "Spin–orbit coupling is left out, which can move the gradients at and beside Bi. In our tests it moved some heavy elements' by next to nothing, and Bi's in Bi₂Se₃ by over half."], "caution": "Some of these results are doubtful; see the notes after them.", "structure": {"cell": {"a": 4.69, "b": 24.689, "c": 4.398}, "sites": [["La", "4c", 0, 0.0595, 0.25], ["La", "4c", 0, 0.3214, 0.25], ["Ge", "4c", 0, 0.4612, 0.25], ["Bi", "4c", 0, 0.1885, 0.25]], "relaxed_in": "r²SCAN+rVV10", "starting_structure": "a calculated one from the Alexandria database"}, "values": {"sites": {"La1": {"Vzz_1e21_V_per_m2": 1.94, "asymmetry": 0.07, "isotope": "139La", "quadrupole_coupling_size_MHz": 9.65, "highest_NQR_line_MHz": 2.07}, "La2": {"Vzz_1e21_V_per_m2": 7.48, "asymmetry": 0.13, "isotope": "139La", "quadrupole_coupling_size_MHz": 37.3, "highest_NQR_line_MHz": 7.97}, "Ge": {"Vzz_1e21_V_per_m2": -13.4, "asymmetry": 0.22, "isotope": "73Ge", "quadrupole_coupling_size_MHz": 63.5, "highest_NQR_line_MHz": 10.5}, "Bi": {"Vzz_1e21_V_per_m2": -1.83, "asymmetry": 0.19, "Vzz_axis": "along a", "isotope": "209Bi", "quadrupole_coupling_size_MHz": 18.7, "highest_NQR_line_MHz": 3.11}}}, "ground_state": {"method": "r²SCAN+rVV10", "program": "dft", "energy_above_hull_meV_per_atom": 99, "magnetic_order": "none"}, "notes_on_the_results": {"notes": ["At Bi, a coarser mesh of k-points changes the gradient by 5%.", "By Löwdin's projections, Bi's p orbital along the axis of Vzz holds 1.26 electrons, and the two across it 1.26 each on average. These counts move charge from anions to cations, so they compare only between sites with like neighbours, and to about 0.03 electron. In our tests an imbalance of under 0.2 electron followed the gradient poorly.", "At La1, La2 and Ge, a coarser mesh of k-points may change the gradient by up to a quarter, or by 0.04 × 10²¹ V/m² where it is small."]}, "run_times": {"this_property": ["r²SCAN+rVV10 single point with electric field gradients, 2 runs (8 atoms, 800 eV cutoff): 38 s (720 k-points) and 90 s (1,728 k-points) on 16 vCPUs (AMD EPYC).", "r²SCAN+rVV10 single point (8 atoms, 336 k-points): 48 s on 4 vCPUs (AMD EPYC).", "Together these used 37 vCPU-minutes."]}}